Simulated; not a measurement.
{"film": "amorphous MgAl₂O₄", "guest": "Bi", "charge": "+3", "method": "Plane-wave PAW DFT in our DFT code, at Γ, in fixed periodic cells with one added atom of the guest. Many starts were proposed by a learned potential, and r²SCAN found every structure here, with a cutoff of 330 eV, coarse grids and a held total spin. Energies are single points at those structures, with a free spin and the program's search for lower electronic states, in r²SCAN, r²SCAN+rVV10 and PBEsol at 570 eV, and in HSE06 and DD-PBE0 at 510 eV. (The cutoffs are smooth, and the program's warnings quote their upper ends, 10% higher.) Another method may prefer another site, spin or path than r²SCAN's. DD-PBE0 is PBE0 with 1/ε∞ of exact exchange, here 0.36. A full shell with a wide gap was tested for a magnetic state only in r²SCAN. There is no spin–orbit coupling, and no thermal or zero-point term. A cell's highest filled and lowest empty Kohn–Sham levels are given where they lie at the guest, shifted for its images, which can put them outside the gap.", "cells": "The film is modelled by 6 periodic cells, with no surface, which were chosen from 8 for a low energy and a wide gap. First the learned potential PET-MAD-S 1.6 quenched them from the melt at a median rate of about 60 K/ps, with springs to keep hot anions from pairing. r²SCAN, in an earlier build of our DFT code, then aged each by keeping whichever of over 100 local disturbances lowered it, and r²SCAN+rVV10 relaxed it to zero stress. This record uses 2 of them.", "check_against_measurements": "This film and charge haven't been checked. In the method's main check, which it missed, singly charged ions' barriers in SiO₂ and As₂Se₃ were about a quarter too low. Six looser comparisons were from 56% too low to 31% too high, and four disputed or doubtful measurements were missed by factors of 2 to 9.", "known_errors": "Cells' barriers scatter by a median 21% of their mean. A missed chain leaves a barrier too high, and a missed site too low. Searched twice as hard from another seed, 11 barriers under 2.8 eV moved by a mean of 7% (37% at worst). Higher ones are usually too high: 11 moved by a mean of 12% (39% at worst), mostly downwards. The RPA, at r²SCAN's structures, differed from 113 full shells' barriers by a mean of 4%, and VASP's r²SCAN from 14 barriers by 1%. In cells four times as large, 9 barriers at charge +1 moved by a mean of 1.4%, and 3 other saddles weren't found again. Real films have rarer and deeper traps, and other defects, than a few small cells do.", "film_alone": {"atoms_in_a_cell": {"Al": 30, "Mg": 15, "O": 60}, "density_g_per_cm3": 3.11, "r²SCAN_permittivity_at_Γ_as_a_median_of_three_cells": {"static": 8.49, "optical": 2.79}, "gap_at_Γ_eV": {"r²SCAN": 4.29, "r²SCAN+rVV10": 4.22, "PBEsol": 3.54, "HSE06": 5.33, "DD-PBE0": 7.17}}, "definitions": "A cell's barrier is the highest top on the lowest chain of hops found that takes the guest from its lowest site to a site at least 10 Å away, and counts from the lowest site. The search, in r²SCAN, pulled the guest from the low sites in many directions, ran elastic bands between some of them, converged the saddles that mattered, and relaxed to both sides of each. The other methods were run only at the first site and r²SCAN's one or two highest tops, so they can miss their own highest. It's that atom's own barrier, with no field and no other defect. The charge is the whole cell's, and the barrier has no correction for its images. The film's strain energy is that of its atoms as they stand, with the guest taken away, over the untouched film. Its lasting change compares the last site with the first, each emptied and relaxed. Two of the film's atoms count as bonded up to 0.33 Å over their covalent radii's sum, unless both are Si, Ge, B or P and they share two or more N, O or C neighbours. A bond is listed as broken or made only if their distance also changes by over 0.5 Å, and a metal's contacts with metals, Si or Ge aren't listed.", "this_charge's_mean_energy_over_the_stablest_at_mid-gap_eV": {"r²SCAN": 0.0, "HSE06": 0.0}, "mean_barrier_eV": {"r²SCAN": 4.38, "r²SCAN+rVV10": 4.42, "PBEsol": 4.28, "HSE06": 4.23, "DD-PBE0": 4.14}, "methods_spread_percent_of_r²SCAN's": 6, "methods_agree_on_the_cells'_order": false, "rates": {"about": "log₁₀ of the rate a second of such a move, from each method's mean barrier, with an assumed prefactor of 10¹³ a second, no field, and the film and the charge unchanged. An error of 0.2 eV is 1.5 powers of ten at 400 °C.", "100 °C": {"r²SCAN": -46.2, "r²SCAN+rVV10": -46.7, "PBEsol": -44.8, "HSE06": -44.1, "DD-PBE0": -42.9, "r²SCAN's_slowest_and_fastest_cells": [-46.4, -45.9]}, "400 °C": {"r²SCAN": -19.8, "r²SCAN+rVV10": -20.1, "PBEsol": -19.0, "HSE06": -18.7, "DD-PBE0": -18.0, "r²SCAN's_slowest_and_fastest_cells": [-20.0, -19.6]}}, "by_cell": {"cell 1": {"search": "15 paths that a learned potential proposed, 160 pulls and 10 bands met 159 sites and 63 converged saddles, in 11,017 force calls, of which the last 4,629 gained little or nothing.", "barrier_eV": {"r²SCAN": 4.36, "r²SCAN+rVV10": 4.37, "PBEsol": 4.15, "HSE06": 4.35, "DD-PBE0": 4.38}, "r²SCAN": {"lowest_site": {"film's_bonds_changed": {"broken": {"Mg–O": 5}, "made": {"Mg–O": 4}}, "neighbours_Å": "O 2.19, O 2.22, O 2.24, O 2.37, O 2.61", "guest's_Bader_charge_e": 1.99, "cell's_moment_μB": 0, "lowest_empty_level": {"over_the_film's_valence_edge_eV": 2.86, "share_on_the_guest": 0.45}, "film's_strain_energy_eV": 5.6, "atoms_within_3.6_Å_of_the_guest_xyz": "O -2.07 0.51 0.49; O 0.54 -0.18 2.15; O 1.79 1.23 -0.54; O -1.09 -1.90 0.92; O -0.89 -1.63 -1.83; Al 0.33 -2.08 2.06; O 0.69 2.54 1.43; Al -2.67 -1.19 0.69; O -0.57 2.71 -1.16; Al 1.06 2.86 -0.38; O 2.83 -1.04 0.64; O 1.04 -3.00 0.58; O 0.77 0.15 -3.17; Al 0.55 -1.57 -2.83; Mg -0.73 -3.19 -0.58; Al 3.35 0.74 0.25; Al 0.23 1.18 3.28; O 1.86 -2.32 -1.91; Mg 2.22 1.35 -2.47"}, "highest_top": {"distance_from_the_lowest_site_Å": 6.0, "film's_bonds_changed_since_then": {"broken": {"Al–O": 3, "Mg–O": 6}, "made": {"Al–O": 3, "Mg–O": 7}}, "neighbours_Å": "O 2.23, O 2.23, O 2.29, O 2.43, O 2.56", "guest's_Bader_charge_e": 1.95, "cell's_moment_μB": 0, "lowest_empty_level": {"over_the_film's_valence_edge_eV": 2.64, "share_on_the_guest": 0.45}, "film's_strain_energy_eV": 7.98, "atoms_within_3.6_Å_of_the_guest_xyz": "O 0.97 -2.00 -0.10; O 1.97 0.19 -1.02; O -2.23 0.30 -0.43; O 1.08 -0.29 2.16; O -1.47 -1.24 1.69; O -0.97 2.23 1.38; Al 1.91 -1.74 1.41; Al 1.62 1.82 -1.66; Al -2.16 2.05 0.04; O 1.19 2.74 -0.24; Al 1.85 -1.69 -1.80; Al -2.85 -1.13 0.49; Al -0.48 -0.56 3.03; O -1.78 -1.64 -2.01; O 0.15 1.85 -2.66; O 0.87 -1.07 -3.10; Mg -2.42 0.15 -2.47"}, "hops": [{"top_eV": 4.17, "neighbours_at_the_top_Å": "O 2.08, O 2.15, O 2.20, O 2.61, O 2.70", "next_site_eV": 0.7, "neighbours_there_Å": "O 2.09, O 2.21, O 2.24, O 2.42, O 2.69", "guest_moves_Å": 4.1, "film's_largest_move_Å": 4.2, "lesser_sites_passed": 3}, {"top_eV": 4.36, "neighbours_at_the_top_Å": "O 2.23, O 2.23, O 2.29, O 2.43, O 2.56", "next_site_eV": 1.79, "neighbours_there_Å": "O 2.12, O 2.13, O 2.19, O 2.44, O 2.68", "guest_moves_Å": 5.1, "film's_largest_move_Å": 1.3, "lesser_sites_passed": 4}, {"top_eV": 2.81, "neighbours_at_the_top_Å": "O 2.19, O 2.23, O 2.28, O 2.38, O 2.42", "next_site_eV": 1.39, "neighbours_there_Å": "O 2.12, O 2.27, O 2.32, O 2.37, O 2.50, Mg 3.12", "guest_moves_Å": 3.8, "film's_largest_move_Å": 1.5, "lesser_sites_passed": 3}, {"top_eV": 3.28, "neighbours_at_the_top_Å": "O 2.00, O 2.17, O 2.65, O 2.65, O 2.66, Mg 3.05", "next_site_eV": 0.98, "neighbours_there_Å": "O 2.08, O 2.26, O 2.40, O 2.49, O 2.55, O 2.60, O 2.72, Mg 2.87", "guest_moves_Å": 3.6, "film's_largest_move_Å": 2.3, "lesser_sites_passed": 2}, {"top_eV": 2.82, "neighbours_at_the_top_Å": "O 2.06, O 2.17, O 2.24, O 2.24, O 2.52, O 2.70, Al 2.92", "next_site_eV": 1.35, "neighbours_there_Å": "O 2.19, O 2.19, O 2.27, O 2.32, O 2.52, O 2.53, O 2.72", "guest_moves_Å": 2.9, "film's_largest_move_Å": 2.6, "lesser_sites_passed": 6}, {"top_eV": 4.0, "neighbours_at_the_top_Å": "O 2.15, O 2.22, O 2.34, O 2.43, O 2.46, O 2.69", "next_site_eV": 2.18, "neighbours_there_Å": "O 2.06, O 2.21, O 2.35, O 2.42, O 2.67, Mg 2.87", "guest_moves_Å": 4.4, "film's_largest_move_Å": 1.7, "lesser_sites_passed": 6}], "film's_bonds_changed_at_the_end": {"broken": {"Mg–O": 5}, "made": {"Mg–O": 6}}, "lasting_change_in_the_film_eV": -0.86}}, "cell 2": {"search": "20 paths that a learned potential proposed, 458 pulls and 15 bands met 211 sites and 88 converged saddles, in 21,427 force calls, of which the last 4,838 gained little or nothing. It had gone on from a lower site that was found after it first ended.", "barrier_eV": {"r²SCAN": 4.4, "r²SCAN+rVV10": 4.48, "PBEsol": 4.41, "HSE06": 4.11, "DD-PBE0": 3.89}, "r²SCAN": {"lowest_site": {"film's_bonds_changed": {"broken": {"Al–O": 10, "Mg–O": 12}, "made": {"Al–O": 12, "Mg–O": 12}}, "neighbours_Å": "O 2.12, O 2.22, O 2.31, O 2.43", "guest's_Bader_charge_e": 1.95, "cell's_moment_μB": 0, "film's_strain_energy_eV": 6.25, "atoms_within_3.6_Å_of_the_guest_xyz": "O 1.74 -0.15 -1.20; O 1.26 -0.48 1.76; O 0.22 -2.29 0.27; O -0.62 1.46 1.84; O -0.69 -1.48 -2.47; O 0.63 2.90 -1.10; Al 1.92 -2.12 1.40; Al -2.27 0.70 2.16; O -3.11 -0.36 0.96; Al -0.32 -2.93 -1.43; O -1.40 -0.81 2.88; Al 3.16 0.76 -0.75; O 2.91 1.38 0.89; Mg -0.73 -2.54 2.06; Mg 1.19 -0.84 -3.07; O -2.67 1.99 -0.95; Mg 0.28 0.50 3.41"}, "highest_top": {"distance_from_the_lowest_site_Å": 8.1, "film's_bonds_changed_since_then": {"broken": {"Al–O": 15, "Mg–O": 17}, "made": {"Al–O": 11, "Mg–O": 18}}, "neighbours_Å": "O 2.06, O 2.20, O 2.23, O 2.23, Al 2.94, Mg 3.16", "guest's_Bader_charge_e": 1.83, "cell's_moment_μB": 0, "film's_strain_energy_eV": 9.08, "atoms_within_3.6_Å_of_the_guest_xyz": "O -1.61 0.96 -0.86; O -0.91 -1.06 1.70; O -0.53 -2.05 -0.70; O 0.91 -0.31 -2.01; O 2.16 1.83 0.44; O 2.04 -2.02 -0.15; Al 1.01 -2.12 -1.68; O 0.00 1.49 2.50; Al 1.70 1.20 2.08; Al -0.29 0.60 -2.95; Mg -1.83 0.62 2.36; Al -1.05 -2.77 0.89; Mg 1.49 2.45 -1.34; O 1.84 -0.47 2.58; Al 0.49 -1.65 2.82; Al -2.33 2.57 -0.61"}, "hops": [{"top_eV": 1.52, "neighbours_at_the_top_Å": "O 2.12, O 2.19, O 2.49, O 2.68", "next_site_eV": 0.41, "neighbours_there_Å": "O 2.15, O 2.23, O 2.46, O 2.51, O 2.51", "guest_moves_Å": 0.4, "film's_largest_move_Å": 1.0, "lesser_sites_passed": 2}, {"top_eV": 2.56, "neighbours_at_the_top_Å": "O 2.18, O 2.35, O 2.35, O 2.35, O 2.50", "next_site_eV": 0.65, "neighbours_there_Å": "O 2.24, O 2.25, O 2.32, O 2.46, O 2.65", "guest_moves_Å": 1.5, "film's_largest_move_Å": 1.4, "lesser_sites_passed": 2}, {"top_eV": 2.56, "top_is": "the highest point of a pull or a band, as no saddle converged", "neighbours_at_the_top_Å": "O 2.12, O 2.23, O 2.40, O 2.56, O 2.73", "next_site_eV": 1.36, "neighbours_there_Å": "O 2.19, O 2.35, O 2.42, O 2.48, O 2.50, O 2.66", "guest_moves_Å": 1.4, "film's_largest_move_Å": 1.4, "lesser_sites_passed": 1}, {"top_eV": 3.72, "neighbours_at_the_top_Å": "O 2.05, O 2.34, O 2.44, O 2.57", "next_site_eV": 2.33, "neighbours_there_Å": "O 2.17, O 2.17, O 2.22, O 2.56, O 2.65", "guest_moves_Å": 3.7, "film's_largest_move_Å": 2.0, "lesser_sites_passed": 1}, {"top_eV": 4.27, "neighbours_at_the_top_Å": "O 2.10, O 2.19, O 2.28, O 2.55, O 2.63", "next_site_eV": 1.55, "neighbours_there_Å": "O 2.11, O 2.16, O 2.30, O 2.48, O 2.70", "guest_moves_Å": 2.7, "film's_largest_move_Å": 3.0, "lesser_sites_passed": 7}, {"top_eV": 4.4, "neighbours_at_the_top_Å": "O 2.06, O 2.20, O 2.23, O 2.23, Al 2.94, Mg 3.16", "next_site_eV": 1.53, "neighbours_there_Å": "O 2.11, O 2.14, O 2.23, O 2.67", "guest_moves_Å": 5.6, "film's_largest_move_Å": 2.1, "lesser_sites_passed": 12}], "film's_bonds_changed_at_the_end": {"broken": {"Al–O": 14, "Mg–O": 15}, "made": {"Al–O": 12, "Mg–O": 11}}, "lasting_change_in_the_film_eV": -0.56}}}, "run_times": ["further relaxations at one charge, in r²SCAN at the searches' cutoff, in our DFT code, 2 runs (106 atoms): 57 to 62 s each on one H100.", "a stretch of the search for hops, in r²SCAN at the searches' cutoff, in our DFT code, 5 runs (106 atoms): 372 to 552 s each on one H100.", "searches for saddles and their ends with a learned potential, and not DFT, 6 runs (106 atoms): 301 to 787 s each on one shared H100.", "saddles from proposed paths, in r²SCAN at the searches' cutoff, in our DFT code, 3 runs (106 atoms): 78 to 290 s each on one H100.", "single points in r²SCAN, with the search for lower states, in our DFT code, 9 runs (105 to 106 atoms): 45 to 341 s each on 8 vCPUs (AMD EPYC 9755).", "single points in r²SCAN, then r²SCAN+rVV10, then PBEsol, with the search for lower states, in our DFT code, 6 runs (106 atoms): 75 to 111 s each on 8 vCPUs (AMD EPYC 9755).", "single points in HSE06, then DD-PBE0, with the search for lower states, in our DFT code, 6 runs (106 atoms): 14 to 19 s each on one H100.", "relaxations of the film with the guest taken out, in r²SCAN at the searches' cutoff, in our DFT code, 3 runs (105 atoms): 252 to 579 s each on 4 vCPUs (AMD EPYC 9755).", "a stretch of the search for hops, in r²SCAN, in our DFT code, with no result as it stopped with an error: 299 s on one H100.", "a stretch of the search for hops, in r²SCAN at the searches' cutoff, in our DFT code (106 atoms): 4,280 s on 16 vCPUs (AMD EPYC 9755)."]}